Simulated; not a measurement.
{"formula": "In2TeO6", "space_group": "P321", "property": "point defect", "of": {"defect": "interstitial In"}, "method": {"name": "r²SCAN supercell at one k-point, searched from several starting structures in PBEsol, relaxed in VASP, given its energies by single points in our DFT code, corrected for its size, and set against HSE06's band edges", "program": "VASP 6.6.1 for the supercells' structures, with our DFT code for their energies, our DFT code for the band edges and the permittivity, and pydefect 0.10.1 for the correction", "known_error": "This sort of defect wasn't checked systematically, but donors' levels deeper than 0.1 eV were 0.4 eV from measured ones on average, and anion vacancies' 0.6 eV; formation energies were 0.5 eV off for Schottky and Frenkel pairs, nearly all in halides, and a like calculation of neutral oxygen vacancies was 0.8 eV off. All those tests but the oxygen vacancies' had VASP's energies for the supercells, and not our DFT code's. The cells weren't relaxed again in our DFT code, which would usually change the energies only slightly."}, "notes": ["Charges from +3 to +1 were calculated, in a supercell of 81 atoms whose images lie 10.2 Å apart. There, at one mean-value k-point, away from Γ, VASP relaxed seven defect structures with PBEsol, and then, with r²SCAN, the best at each charge that the defect held. A relaxation stops, often at its first step in the second functional, once it is predicted to gain under 4 meV more in the first or 8 meV in the second, and that gain is counted. One that runs out of steps may have up to 50 meV left. The size correction (after Kumagai and Oba) uses a static permittivity of 11.3 to 11.7 by axis.", "The remaining notes are on the crystal's structure and ground state.", "The gap of an oxide of Zn, Cd, In or tetravalent Sn in r²SCAN is often half the real one."], "caution": "Some of these results are doubtful; see the notes after them.", "values": {"host_band_gap_eV": 3.09, "stable_charges": [3, 2], "further_charges_may_be_stable": true, "transition_levels": [{"charges": "+3/+2", "above_valence_band_eV": null, "below_conduction_band_eV": null}], "formation_energy_with_fermi_level_at_valence_band_top_eV": {"+3": -4.14, "+2": null}, "formation_energy_with_fermi_level_in_mid_gap_eV": 0.49, "growth_for_these_energies": {"favours_the_defect": "most", "chemical_potentials_from_elements_at_0_K_eV": {"In": -2.23}, "in_equilibrium_with": ["solid In₂O₃ from the Materials Project", "solid In₂(TeO₃)₃ from the Materials Project"]}, "opposite_growth": {"chemical_potentials_from_elements_at_0_K_eV": {"In": -3.33}, "in_equilibrium_with": ["O₂ gas at 1000 K and 1 bar", "solid TeO₂ from the Materials Project"], "adds_to_formation_energy_eV": 1.1}}, "structure": {"cell": {"a": 8.923, "c": 4.845}, "sites": [["In", "3e", 0.3698, 0, 0], ["In", "3f", 0.7065, 0, 0.5], ["Te", "1a", 0, 0, 0], ["Te", "2d", "1/3", "2/3", 0.4913], ["O", "6g", 0.0864, 0.2059, 0.2194], ["O", "6g", 0.1285, 0.5887, 0.2677], ["O", "6g", 0.2206, 0.46, 0.7148]], "relaxed_in": "r²SCAN", "starting_structure": "a calculated one from the Materials Project"}, "ground_state": {"method": "r²SCAN", "program": "our DFT code", "energy_above_hull_meV_per_atom": 0, "magnetic_order": "none"}, "notes_on_the_results": {"notes": ["Aligned by the mean electrostatic potential, HSE06's valence-band top lies 0.82 eV below r²SCAN's, and its conduction-band bottom 0.24 eV above r²SCAN's, whose gap is 2.03 eV with the supercell's settings. These values leave out spin–orbit coupling, which hardly changes the ground state's gap. Unless it is said below, a deep level stays put while those edges move, so its depth changes by that edge's shift.", "The formation energies and levels are from single points in our DFT code with r²SCAN, at the same k-point, on the structures that VASP relaxed: the perfect cell's and the defect's at charges of +3, +2 and +1. The elements' energies are our DFT code's too, as the chemical potentials are. The structures, the spins, the orbitals that decide which states count, the trapped electron's binding and the band masses are VASP's. So are r²SCAN's own gap and band edges above.", "The level (+3/+2) isn't settled: at a charge of +2, the search for a trapped electron found only one that has at most a quarter of its orbital on any one atom, and whose depth this method can't give. Such a carrier can still be a small polaron that one atom shares with its neighbours. By r²SCAN or r²SCAN+rVV10, with the self-interaction taken out, most that we examined had over two thirds of their orbital on seven atoms. It isn't known whether the defect can turn negative.", "At a charge of +3, it has 6 O at 2.08 to 2.19 Å.", "From its element at 0 K, whatever else that would form, it costs 2.23 eV less.", "These further numbers aren't settled. A state at a charge of +2 isn't counted, since a carrier might trap itself more deeply. If it is counted, then by r²SCAN's own states, at +3, +2 and +1, (+3/+2) lies 0.12 eV below the conduction-band bottom, and (+2/+1) lies 0.09 eV inside the conduction band. A carrier in a wide orbital is counted from its band edge there, and moves with it from r²SCAN to HSE06. The energy of an electron in a wide orbital depends on the cell. At its one k-point, the perfect crystal's lowest empty level lies 0.80 eV above the conduction-band bottom. At a charge of +2 the search for a trapped electron found one that is bound by 0.35 eV, but only 21% of it lies on its leading atom. The distortion that traps the electron costs 1.14 eV, so that its light would peak at 1.60 eV.", "Whether a charge more negative than +2 is stable isn't known, since that turns on an energy that this method can't give.", "These numbers aren't settled, and are only for information. With the Fermi level at the valence-band top, the formation energy came out at −1.28 eV or less at a charge of +2, 1.70 eV or less at +1 and 4.76 eV or less at 0. A bound isn't a run's energy, but that of the next charge with a weakly bound carrier added.", "O₂ is taken as no richer than at 1000 K and 1 bar, and all else is at 0 K. With the Fermi level less than 1.38 eV above the valence-band top its energy is below zero, so it would form until it had pushed the Fermi level back.", "The size correction reaches 2.3 eV, so the energy at a charge of +3 is less sure. Only its likeliest places were calculated, so a lower one may have been missed. Only the nearest neighbours are listed, so longer bonds may be left out. HSE06 often makes so wide a gap too narrow, by a few tenths of an eV or, in the widest, by over 2 eV, so levels may lie further from one edge or both than is given, and one just inside the true gap may be missed. The edges' error also passes into the formation energies of charged states, and of those with a shallow or localised carrier.", "The remaining notes are on the crystal's structure and ground state.", "An estimate puts this formula's other structure higher. It rests on a stored DFT result in our DFT code's r²SCAN+rVV10, shifted by a fit to the scale of our DFT code's r²SCAN. Only the shift depends on a structure that a learned potential relaxed."]}, "run_times": {"this_property": ["Our DFT code, r²SCAN single point, 5 runs: from 20 s (27 atoms, 36 k-points) to 1.9 min (82 atoms, 1 k-point, spin-polarised, charged cell) on 4 vCPUs (Intel Xeon), summing to 5.0 min.", "Our DFT code, HSE06 single point with band energies (27 atoms, 36 k-points, bands at 1 k-point): 66 s on 16 vCPUs (AMD EPYC).", "Our DFT code, r²SCAN single point with band energies (27 atoms, 72 k-points, bands at 4 k-points): 27 s on 4 vCPUs (Intel Xeon 6975P-C).", "Our DFT code, r²SCAN DFPT Γ-point phonons, permittivity and Born charges with their ground state (27 atoms, 45 k-points, further k-points of its own for the field's response): 2.2 min on 16 vCPUs (AMD EPYC).", "pydefect, finite-size charge corrections, 13 runs: 2 to 3 s each on 4 vCPUs, summing to 29 s.", "Its runs, timed or not, include those on the perfect crystal, and any on an element, but not those behind its hull of competing phases."]}}